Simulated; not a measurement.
{"formula": "C24H22Cl2N4O6", "space_group": "P-1", "property": "relaxed structure and formation energy", "method": {"name": "r²SCAN+rVV10", "program": "dft", "known_error": "On molecular and organic crystals with hydrogen in our tests, none with a Hubbard U, it put 14 formation energies 0.1 eV per atom below their measured enthalpies, and made volumes 5% too small, on average. Its competing phases and elements may have used any of our builds. Put on one zero, their energies agreed within 0.13 meV per atom in nine of ten, but about one magnetic run in fifty ended in another state."}, "notes": ["The hull is built from a list of measured and predicted phases of these elements, in the same method. Most of those were relaxed by a learned potential and then loosely by DFT, which in a few left the potential's cell as it was.", "The formation energy leaves out zero-point energy, which matters with so much hydrogen, and in our tests those of compounds rich in N–H bonds lay 0.06 to 0.19 eV per atom below their measured enthalpies.", "The cohesive energy is relative to free atoms, and not to free molecules.", "An organic compound can lie far above the hull and still keep, since its bonds change only over high barriers.", "The groups are judged by their atoms' distances, and leave out bonds to metals.", "A label such as C1 counts that element's sites, in the structure's order.", "The formation energy is relative to graphite, H₂ molecules, O₂ molecules, N₂ molecules and Cl₂ molecules.", "Our list of phases has no other structure of this formula, so none was compared."], "caution": "Some of these results are doubtful; see the notes after them.", "structure": {"cell": {"a": 4.9, "b": 8.575, "c": 13.45, "alpha": 97.77, "beta": 92.02, "gamma": 101.84}, "sites": [["C", "2i", 0.0435, 0.4625, 0.2843], ["C", "2i", 0.0285, 0.3322, 0.5731], ["C", "2i", 0.0801, 0.3976, 0.6742], ["C", "2i", 0.1684, 0.5062, 0.8772], ["C", "2i", 0.1546, 0.2095, 0.5324], ["C", "2i", 0.2585, 0.3367, 0.7346], ["C", "2i", 0.3005, 0.0077, 0.0757], ["C", "2i", 0.3568, 0.7338, 0.6858], ["C", "2i", 0.3343, 0.1513, 0.5937], ["C", "2i", 0.3875, 0.2135, 0.6945], ["C", "2i", 0.3887, 0.8633, 0.0496], ["C", "2i", 0.3938, 0.1447, 0.03], ["H", "2i", 0.1107, 0.6211, 0.4739], ["H", "2i", 0.1091, 0.3534, 0.1357], ["H", "2i", 0.114, 0.1609, 0.4534], ["H", "2i", 0.2021, 0.5464, 0.9575], ["H", "2i", 0.2673, 0.487, 0.3048], ["H", "2i", 0.4009, 0.8573, 0.6698], ["H", "2i", 0.4373, 0.7348, 0.7629], ["H", "2i", 0.4388, 0.355, 0.8812], ["H", "2i", 0.4351, 0.0561, 0.5627], ["H", "2i", 0.4624, 0.6608, 0.6331], ["H", "2i", 0.4709, 0.8297, 0.2574], ["O", "2i", 0.0614, 0.6791, 0.6738], ["O", "2i", 0.3034, 0.7374, 0.0869], ["O", "2i", 0.3186, 0.2759, 0.0485], ["N", "2i", -0.0025, 0.5681, 0.8249], ["N", "2i", 0.3048, 0.3997, 0.8362], ["Cl", "2i", 0.0618, 0.0164, 0.1677]], "relaxed_in": "r²SCAN+rVV10", "before_relaxation": {"source": "a measured one from the Crystallography Open Database", "space_group": "P-1", "cell": {"a": 4.997, "b": 8.636, "c": 13.581, "alpha": 97.87, "beta": 91.66, "gamma": 100.97}, "sites": [["C", "2i", 0.0403, 0.4647, 0.2833], ["C", "2i", 0.0414, 0.3326, 0.5762], ["C", "2i", 0.0872, 0.3967, 0.676], ["C", "2i", 0.1661, 0.5056, 0.8765], ["C", "2i", 0.1683, 0.2118, 0.5362], ["C", "2i", 0.2585, 0.3353, 0.7355], ["C", "2i", 0.3051, 0.007, 0.0751], ["C", "2i", 0.3396, 0.7357, 0.6882], ["C", "2i", 0.3429, 0.1532, 0.5965], ["C", "2i", 0.389, 0.213, 0.6959], ["C", "2i", 0.3933, 0.8632, 0.0483], ["C", "2i", 0.3939, 0.1443, 0.0308], ["H", "2i", 0.0787, 0.6277, 0.465], ["H", "2i", 0.097, 0.372, 0.138], ["H", "2i", 0.1365, 0.1689, 0.4677], ["H", "2i", 0.1907, 0.5399, 0.9462], ["H", "2i", 0.2413, 0.4968, 0.2997], ["H", "2i", 0.3821, 0.8406, 0.6661], ["H", "2i", 0.3958, 0.7459, 0.7589], ["H", "2i", 0.413, 0.351, 0.877], ["H", "2i", 0.4315, 0.0707, 0.5688], ["H", "2i", 0.4377, 0.6626, 0.6493], ["H", "2i", 0.4925, 0.8279, 0.263], ["O", "2i", 0.0538, 0.6749, 0.6743], ["O", "2i", 0.3123, 0.7377, 0.0848], ["O", "2i", 0.3194, 0.2749, 0.0504], ["N", "2i", 0.0001, 0.5674, 0.8248], ["N", "2i", 0.3013, 0.3978, 0.8366], ["Cl", "2i", 0.0715, 0.0158, 0.1663]]}}, "values": {"formation_energy_eV_per_atom": -0.231, "energy_above_hull_meV_per_atom": 276, "cohesive_energy_eV_per_atom": 4.98, "band_gap_eV": 1.64, "gap_is_direct": false, "least_direct_gap_eV": 1.65, "density_g_per_cm3": 1.62, "volume_Å3_per_atom": 9.43, "magnetic_order": "none", "covalent_groups_of_non_metals_per_formula_unit": {"C9H11N2O": 2, "C6Cl2O4": 1}, "dimensions_of_bonding": 0, "is_polar": false, "nearest_neighbours_Å": {"H–N": 1.04, "C–H": 1.08, "C–O": 1.25, "C–N": 1.31, "C–C": 1.38, "C–Cl": 1.74}, "neighbours": {"C1": "1 H at 1.09 Å, 1 O at 1.42 Å, 1 N at 1.46 Å and 1 C at 1.50 Å", "C2, C5, C9 and C10": "1 H at 1.08 Å and 2 C at 1.38 to 1.40 Å (C–C–C 119 to 121°)", "C3": "3 C (1 at 1.39, 1 at 1.40 and 1 at 1.50 Å)", "C4": "1 H at 1.08 Å and 2 N at 1.31 Å (N–C–N 123°)", "C6": "1 N at 1.39 Å and 2 C at 1.40 Å", "C7": "2 C at 1.40 Å (123° apart) and 1 Cl at 1.74 Å", "C8": "3 H (2 at 1.09 and 1 at 1.10 Å) and 1 O at 1.42 Å", "C11 and C12": "1 O at 1.25 Å and 2 C at 1.40 to 1.54 Å", "H1, H3, H4, H5, H6, H7, H9, H10 and H11": "1 C at 1.08 to 1.10 Å", "H2 and H8": "1 N at 1.04 Å, facing 1 O at 1.69 to 1.74 Å (N–H···O 159 to 161°)", "O1": "2 C at 1.42 Å (115° apart)", "O2 and O3": "1 C at 1.25 Å", "N1 and N2": "1 H at 1.04 Å and 2 C at 1.31 to 1.46 Å (C–N–C 121 to 124°)", "Cl": "1 C at 1.74 Å"}, "lowest_mixture_of_other_formulas": [{"formula": "C", "share_of_atoms": 0.397}, {"formula": "(NH4)2CO3·H2O", "space_group": "Pnma", "share_of_atoms": 0.293, "formation_energy_eV_per_atom": -0.855, "structure_is_from": "OQMD"}, {"formula": "NH4Cl", "space_group": "P-43m", "share_of_atoms": 0.207, "formation_energy_eV_per_atom": -0.706, "structure_is_from": "the Materials Project"}, {"formula": "H2O", "space_group": "R-3", "share_of_atoms": 0.103, "formation_energy_eV_per_atom": -1.067, "structure_is_from": "the Materials Project"}], "energy_above_that_mixture_meV_per_atom": 276}, "measured": ["Measured at 200 K: a = 4.997 Å, b = 8.636 Å, c = 13.581 Å, α = 97.87°, β = 91.66° and γ = 100.97° (Gotoh and Ishida, Acta Crystallographica E, 2013; COD 2238505). The relaxed volume is 3.9% smaller. In the measured cell, the relaxed fractional coordinates put every atom but H within 0.10 Å of its measured place, and every H within 0.26 Å. A measured place of H is often rough, above all where it was found with X-rays, which hardly see H and put it too near the atom that it is bonded to."], "notes_on_the_results": {"notes": ["DFT reaches this structure both by itself and after a learned potential has taken the relaxation's first steps. No distortion of lower symmetry was looked for, except any that an order of spins or orbitals brings, so the crystal may be unstable against one.", "The strongest bonds, judged by their lengths, form separate C₉H₁₁ON₂ and C₆O₄Cl₂ groups, and the shortest contact between those is H–O at 1.69 Å. Between atoms other than H it is O–N at 2.69 Å.", "No moments survive from a start with parallel spins.", "The band gap is indirect, from the zone-boundary point k = (0.5, 0, −0.5) to the zone-boundary point k = (0, 0.5, 0). The least direct gap lies at the zone-boundary point k = (0.5, 0, −0.5). Here k is in the reciprocal axes of the conventional cell.", "In our tests on crystals of molecules, so narrow a gap in r²SCAN+rVV10 was typically 25 to 40% narrower than HSE06's, which may itself be too narrow."]}, "run_times": {"relaxation_and_ground_state": ["The learned potential PET-MAD, first guess at the structure, which DFT may not use (58 atoms): 30 s on 4 vCPUs (Intel Xeon).", "r²SCAN+rVV10 single point, 2 runs (58 atoms, 20 k-points, spin-polarised): 14 to 16 s each on 16 vCPUs.", "r²SCAN+rVV10 relaxation, 4 runs (58 atoms): from 14 s (12 k-points, 5 steps) to 43 s (96 k-points, 2 steps) on 16 vCPUs, summing to 1.7 min.", "r²SCAN+rVV10 single point with band energies, 2 runs (58 atoms, 20 k-points): 23 s (bands at 81 k-points) and 37 s (bands at 34 k-points) on 16 vCPUs.", "Together these used 53 vCPU-minutes."]}}